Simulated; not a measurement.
{"formula": "Li2TlBiBr6", "space_group": "R-3", "property": "relaxed structure and formation energy", "method": {"name": "r²SCAN+rVV10", "program": "dft"}, "notes": ["A learned potential took the relaxation's first steps, and DFT finished it. No distortion of lower symmetry was looked for, except any that an order of spins or orbitals brings, so the crystal may be unstable against one.", "The values with spin–orbit coupling rest on a further run, with no atom moved. All the others leave it out. In our tests on four compounds of Pb, formation energies lay 0.12 eV per atom below measured enthalpies on average without the coupling, and 0.03 below with it.", "The hull is built from a list of measured and predicted phases of these elements, in the same method. Most of those were relaxed by a learned potential and then loosely by DFT, which in a few left the potential's cell as it was.", "Without spin–orbit coupling, which lowers free atoms of Tl, Pb, Bi and Po, the cohesive energy is too high.", "The formation energy is relative to bcc Li, hcp Tl, rhombohedral Bi and solid Br₂.", "Our list of phases has no other structure of this formula, so none was compared.", "Without spin–orbit coupling, the gap in r²SCAN+rVV10 of a compound of Pb, Bi or Po can be far wider than the real one, as it is in PbTe and Bi₂Te₃.", "With spin–orbit coupling a gap in r²SCAN+rVV10 is usually too narrow, so it needn't be nearer the real one than the gap without."], "structure": {"cell": {"a": 6.935, "c": 23.436}, "sites": [["Li", "6c", 0, 0, 0.1689], ["Tl", "3a", 0, 0, 0], ["Bi", "3b", 0, 0, 0.5], ["Br", "18f", 0.0054, 0.3473, 0.4329]], "relaxed_in": "r²SCAN+rVV10", "before_relaxation": {"source": "a calculated one from the Alexandria database", "space_group": "R-3", "cell": {"a": 7.063, "c": 24.022}, "sites": [["Li", "6c", 0, 0, 0.1699], ["Tl", "3a", 0, 0, 0], ["Bi", "3b", 0, 0, 0.5], ["Br", "18f", 0.0011, 0.3436, 0.4346]]}}, "values": {"formation_energy_eV_per_atom": -1.194, "energy_above_hull_meV_per_atom": 33, "cohesive_energy_eV_per_atom": 2.9, "band_gap_eV": 3.13, "gap_is_direct": false, "least_direct_gap_eV": 3.16, "density_g_per_cm3": 4.63, "volume_Å3_per_atom": 32.53, "magnetic_order": "none", "formation_energy_with_spin_orbit_eV_per_atom": -1.137, "band_gap_with_spin_orbit_eV": 2.1, "least_direct_gap_with_spin_orbit_eV": 2.1, "dimensions_of_bonding": 3, "is_polar": false, "nearest_neighbours_Å": {"Li–Br": 2.71, "Bi–Br": 2.86, "Tl–Br": 3.28}, "neighbours": {"Li": "6 Br (3 at 2.71 and 3 at 2.82 Å) [LiBr₆ octahedron]", "Tl": "6 Br at 3.28 Å", "Bi": "6 Br at 2.86 Å [BiBr₆ octahedron]", "Br": "2 Li at 2.71 and 2.82 Å, 1 Bi at 2.86 Å and 1 Tl at 3.28 Å"}, "shortest_distances_of_other_pairs_Å": {"Li–Tl": 3.96}, "lowest_mixture_of_other_formulas": [{"formula": "LiBr", "space_group": "Fm-3m", "share_of_atoms": 0.4, "formation_energy_eV_per_atom": -1.736, "structure_is_from": "the Materials Project"}, {"formula": "Tl2BiBr5", "space_group": "Pnma", "share_of_atoms": 0.4, "formation_energy_eV_per_atom": -0.925, "structure_is_by_analogy": true}, {"formula": "BiBr3", "space_group": "C2/m", "share_of_atoms": 0.2, "formation_energy_eV_per_atom": -0.814, "structure_is_from": "the Materials Project"}], "energy_above_that_mixture_meV_per_atom": 33}, "notes_on_the_results": {"notes": ["Through its 6 Br, Li shares a face with 1 Tl, edges with 3 Li and 3 Bi, and corners with 3 Tl. Through its 6 Br, Tl shares faces with 2 Li, and corners with 6 Li and 6 Bi. Through its 6 Br, Bi shares edges with 6 Li, and corners with 6 Tl.", "No moments survive from a start with parallel spins.", "The band gap is indirect, from Γ to the zone-boundary point k = (0, 0.5, 1). The least direct gap lies at Γ. Here k is in the reciprocal axes of the conventional cell."], "on_the_method": {"known_error": "On compounds with a large volume per atom in our tests, it missed measured formation enthalpies by 0.06 eV per atom and volumes by 1.7% on average. Its competing phases and elements may have used any of our builds. Put on one zero, their energies agreed within 0.13 meV per atom in nine of ten, but about one magnetic run in fifty ended in another state."}}, "run_times": {"relaxation_and_ground_state": ["The learned potential PET-MAD, first guess at the structure, which DFT may not use (10 atoms): 11 s on 4 vCPUs (Intel Xeon).", "r²SCAN+rVV10 single point, 2 runs (10 atoms): 5 s (25 k-points) and 14 s (32 k-points, spin-polarised) on 4 vCPUs (Intel Xeon).", "r²SCAN+rVV10 relaxation (10 atoms, 32 k-points, 6 steps): 32 s on 4 vCPUs (Intel Xeon).", "r²SCAN+rVV10 relaxation (10 atoms, 162 k-points, 2 steps): 5 s on 16 vCPUs (AMD EPYC).", "r²SCAN+rVV10 single point with band energies (10 atoms, 32 k-points, bands at 50 k-points): 7 s on 16 vCPUs (AMD EPYC).", "r²SCAN+rVV10 single point with band energies (10 atoms, 32 k-points, bands at 25 k-points): 10 s on 4 vCPUs (Intel Xeon).", "r²SCAN+rVV10+SOC single point with band energies, 2 runs (10 atoms, 25 k-points): 4 s (bands at 8 k-points) and 11 s (with a search for the band edges over many further k-points) on 16 vCPUs.", "Together these used 12 vCPU-minutes."]}}